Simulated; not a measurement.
{"property": "capture of carriers at a defect's level", "host": "β-Si₃N₄", "formula": "Si3N4", "space_group": "P6_3/m", "defect": "an interstitial C", "symbol": "C_i", "level": "(+1/0)", "method": "Every value is calculated by DFT, and not measured, in our plane-wave PAW DFT code. Each is under its method's name: the screened hybrid HSE06; DD-r²SCAN, which is r²SCAN with a share of 1/ε∞ = 0.248 of unscreened exact exchange; the middle-range hybrid HISS; or plain r²SCAN, whose gap is too narrow. The cell has 168 sites, on r²SCAN's lattice, with one mean-value k-point and smooth cutoffs centred on 480 eV (HSE06 and HISS) and 510 eV (DD-r²SCAN and r²SCAN). Each charge's start came from a search of many sites, shapes and spins in r²SCAN and HSE06. HSE06 relaxed those starts. To find two states that a downhill path joins, one charge's structure is then given the other charge and relaxed. Each method relaxed both states at those spins, and followed each along the line through the minima, with closed shells kept unpolarised. Lower electronic states were searched for at both minima's structures, and not at the other points. The points take a looser SCF tolerance than the default, which moved a test's energy by under 0.2 meV. Where the carrier leaves its orbital on the defect, the difference of the two curves is extended as a straight line. Levels have Kumagai and Oba's correction (Phys. Rev. B 89, 195205), and count from that method's own band edges. The ions beyond the cell are added, as a second vibration that a point charge displaces, to the relaxation energies, Huang–Rhys factors, light, barriers and cross-sections. Cross-sections follow Alkauskas, Yan and Van de Walle (Phys. Rev. B 90, 075202), on each method's anharmonic curves. All take HSE06's electron–phonon coupling with the bands within 26 meV of the edge, uncorrected for the cell's charge, and a point charge's Sommerfeld factor at HSE06's harmonic mean mass. That analysis is by our own code. There is no spin–orbit coupling, dispersion term, vibrational entropy or narrowing of the gap by vibrations.", "lab_check": {"result": "This kind missed most of the marks that were set before it was compared with measurements. Only its levels passed. The figures are HSE06's, mostly for Si, Ge and GaN, and no gate oxide or silicon nitride was checked.", "levels": "Passed in HSE06 and DD-r²SCAN, and missed in the other two. 55 of 57 were found, and missed by 0.13 eV on average (10% of the gap), and by up to 0.67. DD-r²SCAN's missed by 0.13, HISS's by 0.18 and r²SCAN's by 0.28. Differences within a host missed by 0.14 eV, which is 90% of their mean size, though those over 0.2 eV had the right sign in 93% of pairs. The only three in oxides (Ga₂O₃ and ZnO) were all about 0.4 eV too shallow (34 to 71% of their depth). HSE06's gaps of GaN and AlN are 8% too narrow, and the other hybrids' 5 to 16% too wide. Oxides' gaps may be further off.", "relaxation_energies": "Missed. 20 were too large by 0.17 eV on average (53% of the measured mean), as an offset and not a factor, and the other hybrids' were larger still. In GaN about 0.07 eV of that comes from how the measured ones are defined. Changes within a host were good to 28%, and those over 0.1 eV had the right sign in 96% of pairs. Ten phonon energies were 37% too low, largely as they leave out the ions beyond the cell.", "light": "Missed. All 16 energies were too low, by 0.45 eV on average (17%; DD-r²SCAN's missed by 12% and HISS's by 11%) and by up to 1.3 in ZnO, though changes over 0.2 eV within a host all had the right sign. Ten widths in GaN were within 11% on average, but their order was unreliable.", "cross_sections": "Missed badly. 30 of 44 got a value. The 16 that release under three times their relaxation energy were off by a median factor of 10, and by up to 10⁵. The other 14 were off by a median factor of about 6,000, and by up to 10¹⁰ or more, nearly all too low, as were all 7 at attractive centres.", "barriers": "Missed. The cross-sections' own had a value for only 11, which missed by 0.02 eV on average, or as much as their size. Of the 16 classical barriers on the curves, 8 were under 0.1 eV, and the rest were 0.12 to 2.3 eV. So a high barrier or a small cross-section here doesn't show that the real capture is slow."}, "known_error": "A random sample, of 69 levels of 25 defects, was repeated in HSE06 in a cell about twice as large, at one k-point. In gaps over 2 eV the levels moved by 0.3% of the gap on average, the relaxation energies by 1.5% of their mean and the barriers by 5% of theirs. In narrower gaps those were 1.3%, 7% and 27%, the last mostly in a few cases. Cross-sections typically moved under twofold, but at worst by over 10⁵ (in Ge). By the later, fuller set of those repeats, about one in nine distances between the minima, and one in seven Huang–Rhys factors, moved by 10% or more. Searching 26 crossings in all coordinates changed their barriers by about 20% of their mean, and lowered 5 by over 0.1 eV. In a small cell, VASP's HSE06 repeated 172 sums of the two relaxation energies to 0.3% of their mean in the wider gaps, and to 0.5% in the narrower. In one more it ended in another electronic state, and was 55% higher. A barrier that rests on an extended curve is rough. Searching 47 defects again, with three times the random moves, found a state that was over 0.1 eV lower at 5 of their 154 stable charges (3%), all in oxides.", "definitions": "Q is the mass-weighted distance along the straight line from the higher charge's minimum (x = 0) to the lower's (x = 1). A charge's relaxation energy is its energy at the other's structure above its own minimum. Its phonon energy is from the cell's curvature along Q about that minimum, and its Huang–Rhys factor counts the phonons in its relaxation. A barrier on the curves is the least classical energy at which the two states meet, with the carrier at its band's edge. Tunnelling or a crossing off the line can make a real activation energy far lower, and a repulsive centre's field adds to it. Marcus's is (released − λ)²/4λ, for the mean relaxation energy λ, where the two are within twofold. A capture is inverted if it releases more than the final charge's relaxation energy. Light's energies are vertical ones, between the level and that band's edge. They're given where they lie in the gap and both charges keep the carrier on the defect, and don't show that it glows. A width is at half height, for a Gaussian. It takes one vibration along the line for all those in the cell, and so is narrower than they would give wherever soft and stiff ones both take part. A cross-section is for direct capture by many phonons alone, into one final structure, and is the coefficient over √(3kT/m), with the density-of-states mass. It leaves out capture through excited or hydrogen-like states, other vibrations, Auger capture and light, so a real one can be far larger. The carrier is taken to be in its band, though many oxides trap holes by themselves. A host's atom between the sites, with an empty site beside it, has sometimes just swung aside by about 1 Å, with its bonds whole. A small v is a vacancy.", "notes_with_values_in_HSE06_unless_they_name_another_method": ["Some of these results are doubtful; see the notes after them."], "band_gap_eV": {"HSE06": 5.77, "DD-r²SCAN": 6.95, "HISS": 6.62, "r²SCAN": 4.99}, "level_above_valence_band_eV": {"HSE06": 1.09, "DD-r²SCAN": 1.47, "HISS": 1.53, "r²SCAN": 0.38}, "distance_between_the_minima_u½Å": {"HSE06": 8.62, "DD-r²SCAN": 8.56, "HISS": 8.5, "r²SCAN": 8.71}, "longest_move_of_an_atom_Å": {"HSE06": 2.02, "DD-r²SCAN": 1.99, "HISS": 1.98, "r²SCAN": 2.05}, "part_of_each_relaxation_energy_from_ions_beyond_the_cell_eV": 0.21, "states": [{"charge": 1, "net_spin_μB": 1, "structure_in_HSE06": "One C lies 0.59 Å from a 3-fold site of N, with 1 N at 1.20 Å and 2 Si at 1.82 to 1.94 Å. Of the host's other atoms, these have drawn apart: Si–N from 1.74 to 2.67 Å.", "relaxation_is_a_rough_one_from_an_extended_curve_in": "HSE06, DD-r²SCAN, HISS and r²SCAN", "relaxation_energy_eV": {"HSE06": 1.76, "DD-r²SCAN": 1.91, "HISS": 2.13, "r²SCAN": 1.62}, "phonon_energy_meV": {"HSE06": 98, "DD-r²SCAN": 99, "HISS": 100, "r²SCAN": 96}, "Huang_Rhys_factor": {"HSE06": 17.0, "DD-r²SCAN": 19.0, "HISS": 21.0, "r²SCAN": 16.0}}, {"charge": 0, "net_spin_μB": 2, "structure_in_HSE06": "One C lies 0.30 Å from a 3-fold site of N, with 1 N at 1.39 Å and 3 Si at 1.86 to 1.87 Å. One N lies between the sites, with 1 C at 1.39 Å, 4 Si at 2.35 to 2.62 Å and 6 N at 2.64 to 2.91 Å. Those two atoms are 1.39 Å apart.", "relaxation_energy_eV": {"HSE06": 2.72, "DD-r²SCAN": 2.83, "HISS": 2.79, "r²SCAN": 2.68}, "phonon_energy_meV": {"HSE06": 75, "DD-r²SCAN": 76, "HISS": 77, "r²SCAN": 74}, "Huang_Rhys_factor": {"HSE06": 35.0, "DD-r²SCAN": 36.0, "HISS": 35.0, "r²SCAN": 35.0}}], "electron_capture": {"reaction": "C_i(+1) + e⁻ → C_i(0)", "centre": "attractive", "energy_released_eV": {"HSE06": 4.68, "DD-r²SCAN": 5.48, "HISS": 5.09, "r²SCAN": 4.61}, "barrier_on_the_curves_eV": {"HSE06": "not found, as too few points count", "DD-r²SCAN": "not found, as too few points count", "HISS": "not found, as too few points count", "r²SCAN": "not found, as too few points count"}, "Marcus's_barrier_eV": {"HSE06": 0.67, "DD-r²SCAN": 1.02, "HISS": 0.71, "r²SCAN": 0.7}, "emitted_light_eV": {"HSE06": 1.96, "DD-r²SCAN": 2.65, "HISS": 2.3, "r²SCAN": 1.92}, "no_cross_section": "No usable electron–phonon coupling was obtained."}, "hole_capture": {"reaction": "C_i(0) + h⁺ → C_i(+1)", "centre": "neutral", "energy_released_eV": {"HSE06": 1.09, "DD-r²SCAN": 1.47, "HISS": 1.53, "r²SCAN": 0.38}, "barrier_rests_on_an_extended_curve_in": "HSE06, DD-r²SCAN, HISS and r²SCAN", "barrier_on_the_curves_eV": {"DD-r²SCAN": 0.05}, "Marcus's_barrier_eV": {"HSE06": 0.15, "DD-r²SCAN": 0.08, "HISS": 0.09, "r²SCAN": 0.36}, "absorbed_light_that_frees_the_carrier_eV": {"HSE06": 3.8, "DD-r²SCAN": 4.3, "HISS": 4.32, "r²SCAN": 3.07}, "no_cross_section": "No usable electron–phonon coupling was obtained."}, "agreement_between_methods": {"the_level_lies": {"in the gap's lower half": "HSE06, DD-r²SCAN, HISS and r²SCAN"}, "the_electron's_capture_is": {"inverted": "HSE06, DD-r²SCAN, HISS and r²SCAN"}, "the_hole's_capture_is": {"not inverted": "HSE06, DD-r²SCAN, HISS and r²SCAN"}, "range_of_λ_among_the_hybrids_as_percent_of_its_mean": 10}, "atoms_in_HSE06": {"orbital_that_takes_the_carrier": "By Löwdin's projections at x = 0.6 and one k-point, which can make like atoms differ, it has 32% on Si3 (mostly p), 26% on N1 (mostly p), 11% on C1 (mostly p) and 8% on N2 (mostly p), and 3% on the half of the atoms that is furthest from the defect.", "bonds_and_near_distances_that_change_most_Å_from_+1_to_0": ["Si3–C1 2.735 → 1.864", "Si3–N1 1.685 → 2.544", "C1–N1 1.199 → 1.394", "Si2–N1 2.242 → 2.349", "Si2–C1 1.936 → 1.865", "Si1–C1 1.818 → 1.864"], "columns": "atom | place at x = 0, in Å from the defect's middle | move to x = 1, in Å | moments at x = 0 and 1, in μB | Bader charges likewise", "nearest_atoms": ["C1 | 0.00 0.00 0.00 | 0.40 0.26 0.51 | 0.22 0.17 | -0.13 -1.66", "N1 | -0.11 0.21 1.17 | 1.90 -0.03 -0.67 | 0.35 1.32 | -1.62 -0.62", "Si1 | 0.06 1.32 -1.25 | 0.02 -0.04 0.23 | 0.06 0.07 | 3.15 3.12", "Si2 | 0.27 -1.87 0.43 | -0.01 0.26 0.08 | 0.08 0.08 | 3.13 3.13", "Si3 | 0.03 1.43 2.33 | 0.05 -0.15 -0.30 | 0.04 0.07 | 3.20 3.12", "N2 | -1.36 2.34 2.04 | 0.03 -0.07 -0.07 | 0.03 0.01 | -2.38 -2.39"]}, "curves_in_HSE06": {"columns": "x | Q in u½Å | the cell's energy in eV above its own minimum, of C_i(+1) | of C_i(0). Brackets mark a point that the curve leaves out, as one charge's electrons are changing their state there or before it, and a dash one that wasn't obtained.", "points": ["-0.20 | -1.74 | 2.535 | (3.924)", "-0.14 | -1.19 | 1.349 | (3.019)", "-0.08 | -0.73 | 0.562 | (2.527)", "-0.04 | -0.30 | 0.108 | (2.381)", "0.00 | 0.00 | 0.000 | (2.509)", "0.10 | 0.86 | 1.063 | (4.235)", "0.20 | 1.72 | 4.545 | (8.188)", "0.30 | 2.59 | 9.658 | (13.403)", "0.40 | 3.45 | 13.599 | (17.191)", "0.50 | 4.31 | 13.476 | (16.945)", "0.60 | 5.17 | 9.580 | 12.252", "0.70 | 6.03 | 4.984 | 6.627", "0.80 | 6.90 | 2.028 | 2.582", "0.90 | 7.76 | 1.068 | 0.543", "1.00 | 8.62 | (1.302) | 0.000", "1.05 | 9.04 | (1.432) | 0.098", "1.12 | 9.67 | – | 0.554", "1.20 | 10.36 | – | 1.360", "1.29 | 11.13 | – | 2.576"]}, "host_crystal": {"primitive_cell_Å": ["0.0000 0.0000 -2.9061", "3.8027 -6.5865 0.0000", "-7.6055 0.0000 0.0000"], "supercell_matrix": [[0, 2, 1], [0, 1, -1], [-4, -1, 0]], "nearest_image_Å": 13.2, "means_over_directions_in_r²SCAN": {"optical_permittivity": 4.02, "static_permittivity": 7.75, "mean_longitudinal_optical_phonon_meV": 130}, "masses_of_one_band_and_valley_in_HSE06": {"electron": {"density_of_states": 0.71, "harmonic_mean": 0.47}, "hole": {"density_of_states": 1.0, "harmonic_mean": 0.96}}}, "notes_on_the_results": {"notes_with_values_in_HSE06_unless_they_name_another_method": ["This C_i(+1) lies 0.66 eV above the lowest that was found at that charge, and so is metastable. The level between the two charges' lowest states is at 1.75 eV from the valence band's edge.", "At the other charge's structure C_i(0) has a lower electronic state than the one whose values are given: by 1.22 eV in r²SCAN (net spin 0 μB).", "In HSE06, DD-r²SCAN, HISS and r²SCAN the carrier changes its orbital on the defect between the minima. The curves keep to one orbital, so barriers beyond that change are less sure.", "In HSE06, DD-r²SCAN, HISS and r²SCAN a curve has a hump between the minima, so the straight line is a poor path, and its barriers, phonon energies and cross-sections may be far off."]}, "run_times": ["HSE06 relaxation and search for lower electronic states in our DFT code, 4 runs (169 atoms): 24 to 45 s each on one H200.", "HSE06 in our DFT code: both charges' relaxations, the points of both curves, and the searches for lower electronic states (169 atoms): 191 s on one H200.", "HSE06 relaxation of the perfect supercell, and band edges in the primitive cell, in our DFT code (168 atoms): 27 s on one H200.", "DD-r²SCAN in our DFT code: both charges' relaxations, the points of both curves, and the searches for lower electronic states (169 atoms): 256 s on one H200.", "DD-r²SCAN relaxation of the perfect supercell, and band edges in the primitive cell, in our DFT code (168 atoms): 17 s on one H200.", "HISS in our DFT code: both charges' relaxations, the points of both curves, and the searches for lower electronic states (169 atoms): 262 s on one H200.", "HISS relaxation of the perfect supercell, and band edges in the primitive cell, in our DFT code (168 atoms): 37 s on one H200.", "r²SCAN in our DFT code: both charges' relaxations, the points of both curves, and the searches for lower electronic states (169 atoms): 703 s on 32 vCPUs (AMD EPYC).", "r²SCAN relaxation of the perfect supercell, and band edges in the primitive cell, in our DFT code (168 atoms): 12 s on 32 vCPUs (AMD EPYC)."]}